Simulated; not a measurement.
{"formula": "ScAl7N8", "space_group": "Cm", "property": "a dopant's or impurity's charge states, levels and formation energy", "of": {"defect": "O on N's site", "site": ["N", "2a", 0.7621, 0, 0.6476]}, "series": ["Guests on N's site in ScAl7N8 (Cm)", "O on N's site in different crystals"], "results": {"r²SCAN": {"method": {"name": "r²SCAN supercell at one k-point, searched from several starting structures in PBEsol, corrected for its size, and set against HSE06's band edges, with the energies of the states that are stable or nearly so from a larger supercell of 128 atoms", "program": "VASP 6.6.1 for the supercells and the alignment of the band edges, and our DFT code for the host's permittivities, gap in HSE06 and competing phases, with our own scripts for the search, the relaxations and the size correction", "known_error": "As it's run here, 16 levels of single donors were 0.12 eV from measured ones on average, or 39% of their mean depth. It gave no value for 4 more, which may be the harder ones. The tests of the method as it's run here weren't blind: the calculation, and our rules for which values count, were refined after results on those cases had been seen, though nothing was fitted to them. With earlier builds and no larger supercell, a blind test missed our pass mark on 20 donors, whose depths were 0.15 eV from measured ones on average (75% of the mean depth). Formation energies were checked only for 8 interstitial 3d metals in Si, and were 0.43 eV (16%) from measured ones on average, and mostly too low.", "formation_energies": "They are VASP's, all lowered by 0.03 eV, which is our DFT code's difference from it on single points at a charge of +1, each with its own elements. That is because VASP's PAW files here are lighter."}, "values": {"host_band_gap_in_HSE06_eV": 5.35, "stable_charges": [1, 0], "further_charges_may_be_stable": true, "transition_levels": [{"charges": "+1/0", "above_valence_band_eV": null, "below_conduction_band_eV": null}], "formation_energy_with_fermi_level_at_valence_band_top_eV": {"+1": -2.59, "0": null, "-1": 7.39, "-2": 12.97, "-3": 18.69}, "formation_energy_with_fermi_level_in_mid_gap_eV": 0.08, "growth_for_these_energies": {"favours_the_defect": "most", "chemical_potentials_from_elements_at_0_K_eV": {"O": -4.83, "N": -1.96}, "in_equilibrium_with": ["the phases into which the crystal would decompose, in its place", "solid ScN from the Materials Project", "solid Sc₆ON₅ from Alexandria"]}, "unpaired_electrons": {"+1": 0, "0": 1}}, "bader_charges": {"method": "Bader's partition of r²SCAN's density in our DFT code, on VASP's structures and spins, in units of e. They are usually much smaller than formal charges.", "by_the_cell's_charge": {"+1": {"guest": -1.71, "atom_that_it_replaces": -2.34, "nearest_neighbours": [{"element": "Sc", "count": 1, "mean_charge": 1.9, "in_the_perfect_crystal": 1.87}, {"element": "Al", "count": 3, "mean_charge": 2.51, "in_the_perfect_crystal": 2.5}]}}}, "second_code": {"method": "Our DFT code repeated the stable states in r²SCAN as single points on VASP's structures and spins, with its own PAW files and its own energies of the elements. It then searched each for a lower electronic state, with the spin free and the atoms held. The structures, the band edges, any change in a larger supercell and any hydrogen-like estimate are taken from the first calculation, so those aren't checked. For a localised carrier only the closed shell at its structure was repeated, since its energy is taken from that.", "formation_energy_from_the_elements_in_mid_gap": {"VASP_eV": -2.76, "dft_eV": -2.79, "difference_as_percent": -1.0}, "search_by_charge": {"+1": "It found no state more than 0.05 eV lower."}}}, "HSE06": {"method": {"name": "HSE06 supercell at one k-point, with the atoms relaxed from where r²SCAN left them after a search in PBEsol, and corrected for its size, with r²SCAN's changes of energy in a larger supercell of 128 atoms", "program": "Our DFT code, after the semilocal runs in VASP 6.6.1, with our own scripts for the search, the relaxations and the size correction", "known_error": "As it's run here, 19 levels of single donors were 0.10 eV from measured ones on average, or 32% of their mean depth. It gave no value for 1 more, which may be the harder ones. The tests of the method as it's run here weren't blind: the calculation, and our rules for which values count, were refined after results on those cases had been seen, though nothing was fitted to them. With an earlier build of VASP, no larger supercell and the atoms held, a blind test missed our pass mark on 20 donors, whose depths were 0.13 eV from measured ones on average (59% of the mean depth)."}, "values": {"host_band_gap_eV": 5.35, "stable_charges": [1, 0, -1], "further_charges_may_be_stable": true, "transition_levels": [{"charges": "+1/0", "above_valence_band_eV": 4.78, "below_conduction_band_eV": 0.56}, {"charges": "0/-1", "above_valence_band_eV": 5.01, "below_conduction_band_eV": 0.33}], "capture_of_a_carrier": {"charge_before": 0, "captures": "hole", "zero_phonon_line_eV": 4.78, "relaxation_energy_eV": 1.23, "mean_phonon_energy_meV": 71, "huang_rhys_factor": 17.3, "classical_barrier_to_nonradiative_capture_eV": 2.56, "emission_peak_if_radiative_eV": 3.55, "emission_width_at_300_K_eV": 0.74}}}, "DD-RSH-CAM": {"method": {"name": "DD-RSH-CAM supercell at one k-point, with the atoms relaxed from where r²SCAN left them after a search in PBEsol, and corrected for its size, with r²SCAN's changes of energy in a larger supercell of 128 atoms", "program": "Our DFT code, after the semilocal runs in VASP 6.6.1, with our own scripts for the search, the relaxations and the size correction", "known_error": "As it's run here, 20 levels of single donors were 0.15 eV from measured ones on average, or 50% of their mean depth, and mostly too deep. The tests of the method as it's run here weren't blind: the calculation, and our rules for which values count, were refined after results on those cases had been seen, though nothing was fitted to them. With an earlier build of VASP, no larger supercell and the atoms held, a blind test missed our pass mark on 17 donors, whose depths were 0.19 eV from measured ones on average (79% of the mean depth)."}, "values": {"host_band_gap_eV": 6.0, "stable_charges": [1, 0, -1], "further_charges_may_be_stable": true, "transition_levels": [{"charges": "+1/0", "above_valence_band_eV": 5.34, "below_conduction_band_eV": 0.66}, {"charges": "0/-1", "above_valence_band_eV": 5.5, "below_conduction_band_eV": 0.51}], "capture_of_a_carrier": {"charge_before": 0, "captures": "hole", "zero_phonon_line_eV": 5.34, "relaxation_energy_eV": 1.25, "mean_phonon_energy_meV": 72, "huang_rhys_factor": 17.4, "classical_barrier_to_nonradiative_capture_eV": 3.34, "emission_peak_if_radiative_eV": 4.09, "emission_width_at_300_K_eV": 0.75}}}}, "formation_energy_from_the_elements_in_mid_gap": {"about": "The guest comes from its element at 0 K, and any atom that it replaces returns to its own, so no compound limits their chemical potentials. The Fermi level is in the middle of HSE06's gap, and each method has its own lowest charge there. The elements have r²SCAN's structures and magnetic orders in each method, but for weak moments and moves worth under 0.05 eV, and any change that r²SCAN found in a larger supercell is added in each. Unless it's noted otherwise, the r²SCAN and rev-vdW-DF2 values are VASP's, shifted by our DFT code's difference from it on single points in r²SCAN. The HSE06 value comes from the same code and supercells as its levels, with no dispersion forces. The rev-vdW-DF2 value comes from single points in VASP on r²SCAN's structures and spins, at each charge within 0.5 eV of the lowest in r²SCAN. HSE06's and rev-vdW-DF2's formation energies haven't been checked against measurements.", "r²SCAN": {"program": "VASP, shifted towards our DFT code", "charge": 1, "energy_eV": -2.79}, "HSE06": {"program": "our DFT code", "charge": 1, "energy_eV": -2.72, "by_charge_with_fermi_level_at_valence_band_top_eV": {"+1": -5.39, "0": -0.61, "−1": 4.41}}, "rev-vdW-DF2": {"program": "VASP, shifted towards our DFT code", "charge": 1, "energy_eV": -2.72}, "agreement": {"on_the_sign": "they agree", "spread_eV": 0.07, "spread_as_percent_of_the_mean_size": 3}}, "explaining_quantities": {"about": "These are for the first supercell, and the charges that came out stable, except those whose energy is only an estimate. Each functional relaxes from the last one's structure, and stops once it's predicted to gain under 8 meV more (16 in r²SCAN, after its first step), so distances may be a few hundredths of an Å off its own minimum, or still the last one's. One k-point can split bonds that should be equal, by as much as 6% for a soft centre in a narrow gap, and so a splitting of that size doesn't show a real distortion. A guest's move off its site may be false too. Orbitals are Kohn–Sham ones at the supercell's one k-point, which misses the band edges, and count from that functional's own valence-band top with no correction for the cell's charge, so they aren't transition levels. The nearest atoms needn't all be bonded.", "host_band_edges_on_r²SCAN's_structure_with_the_mean_potentials_aligned": {"r²SCAN": {"valence_band_top_eV": 0.0, "conduction_band_bottom_eV": 4.67}, "HSE06": {"valence_band_top_eV": -0.62, "conduction_band_bottom_eV": 4.72}}, "host_static_permittivity_in_r²SCAN_principal_values": [8.4, 8.5, 10.1], "r²SCAN": {"moments_and_shares": "within VASP's atomic spheres", "nearest_atoms_of_the_replaced_atom_Å": {"Al": [1.87, 1.87, 1.89], "Sc": [2.04]}, "by_charge": {"+1": {"no_atom_moved_in_this_functional": true, "nearest_atoms_Å": {"Al": [1.92, 1.92, 1.94], "Sc": [2.08]}, "guest_off_its_site_Å": 0.07, "largest_move_of_a_host_atom_Å": 0.09, "the_cell's_moment_μB": 0, "highest_filled_orbital": {"eV": -0.07, "percent_on_the_guest": 0}, "lowest_empty_orbital": {"eV": 4.97, "percent_on_the_guest": 3}}, "0": {"is_settled": false, "nearest_atoms_Å": {"Al": [1.83, 1.85, 2.04], "Sc": [2.11]}, "guest_off_its_site_Å": 0.24, "largest_move_of_a_host_atom_Å": 0.14, "percent_of_the_trapped_carrier_on_the_guest": 9}}}, "HSE06": {"moments_and_shares": "Hirshfeld's and Voronoi's, in our DFT code", "nearest_atoms_of_the_replaced_atom_Å": {"Al": [1.87, 1.87, 1.89], "Sc": [2.03]}, "by_charge": {"+1": {"no_atom_moved_in_this_functional": true, "nearest_atoms_Å": {"Al": [1.92, 1.92, 1.95], "Sc": [2.07]}, "guest_off_its_site_Å": 0.07, "largest_move_of_a_host_atom_Å": 0.09, "the_cell's_moment_μB": 0, "highest_filled_orbital": {"eV": -0.11, "percent_on_the_guest": 0}, "lowest_empty_orbital": {"eV": 5.87, "percent_on_the_guest": 5}}, "0": {"nearest_atoms_Å": {"Al": [1.87, 2.02], "Sc": [2.1]}, "guest_off_its_site_Å": 0.22, "largest_move_of_a_host_atom_Å": 0.14, "the_cell's_moment_μB": 1, "moment_on_the_guest_μB": 0.07, "highest_filled_orbital": {"eV": 3.9, "percent_on_the_guest": 8}, "lowest_empty_orbital": {"eV": 5.88, "percent_on_the_guest": 6}}, "-1": {"nearest_atoms_Å": {"Al": [1.75, 1.78], "Sc": [2.01], "N": [2.57]}, "guest_off_its_site_Å": 0.95, "largest_move_of_a_host_atom_Å": 0.26, "the_cell's_moment_μB": 0, "highest_filled_orbital": {"eV": 3.31, "percent_on_the_guest": 10}, "lowest_empty_orbital": {"eV": 5.7, "percent_on_the_guest": 5}}}}, "DD-RSH-CAM": {"moments_and_shares": "Hirshfeld's and Voronoi's, in our DFT code", "nearest_atoms_of_the_replaced_atom_Å": {"Al": [1.87, 1.87, 1.89], "Sc": [2.03]}, "by_charge": {"+1": {"nearest_atoms_Å": {"Al": [1.92, 1.92, 1.95], "Sc": [2.06]}, "guest_off_its_site_Å": 0.05, "largest_move_of_a_host_atom_Å": 0.08, "the_cell's_moment_μB": 0, "highest_filled_orbital": {"eV": -0.12, "percent_on_the_guest": 0}, "lowest_empty_orbital": {"eV": 6.72, "percent_on_the_guest": 6}}, "0": {"nearest_atoms_Å": {"Al": [1.83, 1.86, 2.04], "Sc": [2.09]}, "guest_off_its_site_Å": 0.22, "largest_move_of_a_host_atom_Å": 0.14, "the_cell's_moment_μB": 1, "moment_on_the_guest_μB": 0.07, "highest_filled_orbital": {"eV": 4.11, "percent_on_the_guest": 8}, "lowest_empty_orbital": {"eV": 6.73, "percent_on_the_guest": 6}}, "-1": {"nearest_atoms_Å": {"Al": [1.74, 1.77], "Sc": [2.0], "N": [2.56]}, "guest_off_its_site_Å": 0.96, "largest_move_of_a_host_atom_Å": 0.26, "the_cell's_moment_μB": 0, "highest_filled_orbital": {"eV": 3.46, "percent_on_the_guest": 9}, "lowest_empty_orbital": {"eV": 6.6, "percent_on_the_guest": 5}}}}}, "structure": {"host": {"relaxed_in": "r²SCAN", "relaxed_by": "our DFT code", "cell": {"a": 10.037, "b": 6.322, "c": 7.426, "beta": 132.42}, "sites": [["Sc", "2a", 0, 0, 0], ["Al", "2a", 0.0914, 0, 0.6677], ["Al", "2a", 0.5068, 0, 0.0055], ["Al", "2a", 0.5827, 0, 0.6645], ["Al", "4b", 0.2545, 0.253, 0.5017], ["Al", "4b", 0.3413, 0.2476, 0.1728], ["N", "2a", 0.2063, 0, 1.0004], ["N", "2a", 0.2828, 0, 0.6684], ["N", "2a", 0.7005, 0, 0.0034], ["N", "2a", 0.7621, 0, 0.6476], ["N", "4b", 0.0329, 0.2643, 0.1804], ["N", "4b", 0.4455, 0.2523, 0.5034]], "starting_structure": "an ordered model of a disordered alloy, made by putting other elements into a structure from the Materials Project or the Crystallography Open Database and relaxing it with the learned potential PET-OMat"}, "defect_in_r²SCAN": {"supercell_vectors_Å": [[-5.012, 6.322, 5.48], [5.012, 6.322, -5.48], [-5.026, 6.322, -5.484]], "the_16_nearest_atoms_from_the_guest_by_charge_Å": {"+1": [["Al", 0.71, -1.61, -0.77], ["Al", 0.7, 1.61, -0.77], ["Al", -1.94, 0.0, 0.14], ["Sc", 0.65, 0.0, 1.98], ["N", 0.07, 1.47, -2.49], ["N", 0.07, -1.48, -2.49], ["N", -2.4, 1.59, -0.73], ["N", -2.4, -1.6, -0.73], ["N", -2.33, 0.0, 2.0], ["N", 2.59, 1.55, -0.71], ["N", 2.59, -1.55, -0.71], ["N", 0.14, -3.14, 0.18], ["N", 0.14, 3.14, 0.18], ["Al", 3.27, 0.0, 0.18], ["N", 2.71, 0.0, 1.99], ["N", 0.09, 1.65, 2.97]], "0, not settled": [["Al", 0.8, 1.47, -0.74], ["Al", -1.84, -0.14, 0.17], ["Al", 0.85, -1.76, -0.58], ["Sc", 0.8, -0.28, 1.94], ["N", 0.19, 1.33, -2.47], ["N", -2.32, 1.45, -0.72], ["N", 0.21, -1.63, -2.37], ["N", -2.3, -1.76, -0.69], ["N", 0.25, 3.0, 0.2], ["N", -2.25, -0.17, 2.02], ["N", 2.69, 1.38, -0.68], ["N", 0.21, 1.47, 2.97], ["N", 2.76, -1.75, -0.72], ["Al", -1.7, 1.41, -2.53], ["Al", 3.37, -0.19, 0.2], ["N", 0.22, -3.4, 0.18]]}}}, "notes": {"on all the methods": ["Charges from +1 to −3 were calculated, in a supercell of 64 atoms whose images lie 9.8 Å apart. There, at one mean-value k-point, away from Γ, VASP relaxed 123 defect structures with PBEsol, and then, with r²SCAN, the best at each charge that the defect held. A relaxation stops, often at its first step in the second functional, once it is predicted to gain under 4 meV more in the first or 8 meV in the second (16 after its first step), and that gain is counted. One that runs out of steps may have up to 50 meV left. The size correction (after Kumagai and Oba) uses a static permittivity of 8.4 to 10.1 by axis. Of the structures in PBEsol, 32 began from random distortions on the reported site, at charges of +1, 0, −1 and −2. Where PBEsol left other forms near the best there, the lowest few were relaxed in r²SCAN too. Last, nine in PBEsol began from the best structure of a nearby charge. That stage found no clearly lower state that is counted. Each of three sites of N had its own search through the charges. The numbers here are for the site N4, on which the defect costs least in r²SCAN, to within 0.05 eV, at a charge of 0. Of the six sites that N has, only three were calculated.", "The levels on the other sites are only for information, and are from r²SCAN's energies in the first supercell, counted from HSE06's valence-band top. On N5 it costs 0.03 eV more in mid-gap, and has (+1/0) at 4.39 eV; (0/−1) unsettled at 5.12 eV. On N3 it costs 0.51 eV more in mid-gap, and has (+1/0) at 4.68 eV; (0/−1) at 4.80 eV.", "Only the nearest neighbours are listed, so longer bonds may be left out.", "An element's sites are numbered in the order in which the structure lists them.", "Every value leaves out spin–orbit coupling, which in r²SCAN hardly changes the host's gap.", "The host was relaxed with its symmetry kept. On a coarser k-mesh that both codes took, VASP's gap with the supercell's PAW files differs from our DFT code's in HSE06 by −0.011 eV (−0.2%), and in DD-RSH-CAM by −0.051 eV (−0.8%). The conduction-band bottom is set by our DFT code's gap, so depths below it from VASP's cells would change by as much against VASP's own.", "DD-RSH-CAM's share of exact exchange comes from the electronic permittivity in r²SCAN, and wasn't made self-consistent. Fitted to the screening in the random-phase approximation on r²SCAN's bands, its inverse range is 1.42 Å⁻¹.", "The search can still miss a lower structure. In 91 settled defects of a random sample, twelve further random starting structures at each charge that they held lowered the least energy at some Fermi level by over 0.1 eV in 11, in r²SCAN's first supercell. The median of those falls was 0.4 eV (17% of the gap), and the largest 1.9 eV. Counting unstable charges too, 27 of 424 states fell by over 0.1 eV. This record's values include no such further random structures.", "To scale any error here, 0.1 eV is 1.9% of this crystal's gap in HSE06. The tests and other runs of ours that the methods' notes cite mostly used earlier builds of the programs."], "on r²SCAN": ["Aligned by the mean electrostatic potential, HSE06's valence-band top lies 0.62 eV below r²SCAN's, and its conduction-band bottom 0.05 eV above r²SCAN's, whose gap is 4.67 eV with the supercell's settings. Unless it is said below, a deep level stays put while those edges move, so its depth changes by that edge's shift.", "With r²SCAN, VASP also relaxed the states that are stable or nearly so in a larger supercell, of 128 atoms whose images lie 11.9 Å apart, and corrected them likewise. That changed their energies by +0.01 eV at +1, 0.00 eV at 0 with the electron trapped, +0.13 eV at −1 and +0.24 eV at −2. The results include those changes, while the structures and the relaxation that follows a capture are the first cell's. Any other charge takes the change of the nearest one that was repeated without a trapped carrier. Counting from the valence-band top, the first cell alone gave (+1/0) at 4.45 eV. Not all of that is settled.", "It isn't known whether the defect can turn negative.", "At a charge of +1, it has 3 Al at 1.93 Å and 1 Sc at 2.08 Å, where N had 3 Al at 1.88 Å and 1 Sc at 2.03 Å. At a charge of 0 the defect has the localised electron. 45% of its orbital is on one Sc, with 16% in all on two N, 9% on one O and 8% on one Al nearby. The Sc's 4 bonds to N, of 2.01 to 2.98 Å, lengthen by between 0.01 and 0.11 Å, and its bond to O, of 2.08 Å, lengthens by 0.03 Å.", "At a charge of −1 it or the atoms near it can rearrange, but the best such structure that was found misses being stable by 0.20 eV where it comes nearest: it has 2 Al at 1.74 to 1.78 Å and 1 Sc at 2.02 Å, where N had 3 Al at 1.88 Å and 1 Sc at 2.03 Å (of which 1 Al is now 2.89 Å away), and lies 1.0 Å off the site.", "These energies put the crystal 84 meV per atom above its competing phases of other formulas, so it is taken as level with them, which narrows the chemical potentials' range or fixes them.", "The following capture's numbers are only for information, and aren't settled, since the energy of one of its two charges isn't. At a charge of 0 the defect can capture a hole from the valence-band top, which frees 4.43 eV. The atoms then move, by 1.9 amu^½ Å in mass-weighted distance, and give 1.26 eV to phonons, so the emission peaks at 3.17 eV. Of that relaxation, 0.23 eV is the correction for the cell's size, mostly for the ions' polarisation beyond it. The motion and its forces are only those within the cell. By the forces that set off that motion, the phonons' mean energy is 70 meV, and so the Huang–Rhys factor is 18. That makes the band 0.70 eV wide at half its height in the cold, and 0.75 eV at 300 K. The two states' parabolas cross 2.0 eV up, which is the classical barrier to capture without light. Any error in HSE06's gap passes into these energies.", "At a charge of 0 the electron is loosely trapped. In our tests such ones came out up to 1.1 eV deeper than in HSE06, so that charge's energy and levels aren't settled.", "These numbers aren't settled, and are only for information. A localised carrier's energy is from an orbital of the distorted cell without it, and moves with its band edge from r²SCAN to HSE06. Counted from the valence-band top, the runs put the level (+1/0) at 4.43 eV.", "N₂ and O₂ are taken as no richer than at 1000 K and 1 bar, and all else is at 0 K. With the Fermi level less than 2.59 eV above the valence-band top its energy is below zero, so it would form until it had pushed the Fermi level back. No growth is in equilibrium with so unstable a crystal. ", "The size correction reaches 1.7 eV in the first supercell, so the energy at a charge of −3 is less sure. HSE06 often makes so wide a gap too narrow, by a few tenths of an eV or, in the widest, by over 2 eV, so levels may lie further from one edge or both than is given, and one just inside the true gap may be missed. The edges' error also passes into the formation energies of charged states, and of those with a shallow or localised carrier.", "The chemical potentials rest on energies at 0 K in r²SCAN, by our DFT code, of the elements, the host and any competing phases, each relaxed within its symmetry and searched for lower magnetic states in small cells. Those phases were picked from lists of known and predicted crystals by earlier calculations and learned potentials' estimates, so one may have been missed. Unmeasured cells that seem to be only the host with a little of the guest weren't counted.", "The formation energy depends only on the difference between the two chemical potentials, and other pairs may give the same.", "The potentials depend on a compound of which our lists have no measured structure. If it isn't really so stable, the defect would usually cost less."], "on HSE06": ["Our DFT code then relaxed the perfect cell and six of the defect's structures in HSE06, on the same lattice. The perfect cell's atoms moved by up to 0.01 Å, which gained 0.01 eV, and the defect's structures were given the same moves beforehand. The valence-band top and the gap of 5.35 eV are HSE06's by our DFT code for the crystal's own cell, whose atoms were relaxed likewise, but on a k-mesh and with its symmetry kept. That hardly changed the gap.", "At each structure's end our DFT code searched for a lower electronic state, with the net spin free. The atoms were held in that search, so it can miss a state that is lower only once they have moved. For the states that count it found none more than 0.03 eV lower.", "With r²SCAN, VASP also relaxed the states that are stable or nearly so in a larger supercell, of 128 atoms whose images lie 11.9 Å apart, and corrected them likewise. That changed their energies by +0.01 eV at +1, 0.00 eV at 0, +0.13 eV at −1 and +0.24 eV at −2. HSE06 wasn't run in that cell, and its energies at those charges are given the same changes. Any other charge takes the change of the nearest one that was repeated without a trapped carrier. Where its own electron is spread and not trapped, that state takes the change of the one without it.", "As the Fermi level rises through the gap, the defect's charge goes from +1 to 0, then −1. (+1/0) lies 4.78 eV above the valence-band top and 0.56 eV below the conduction-band bottom. (0/−1) lies 5.01 eV above the valence-band top and 0.33 eV below the conduction-band bottom.", "Counting from the valence-band top, the study from r²SCAN's energies, in the same gap, has (+1/0) at 4.43 eV. That study's energy at a charge of 0 isn't plain r²SCAN's, whose self-interaction tends to spread a carrier. The trapped electron's energy is taken from its orbital, as calculated in the same structure without that carrier. Not all of that study's levels are settled.", "At a charge of +1, it has 3 Al at 1.92 to 1.95 Å and 1 Sc at 2.07 Å, where N had 3 Al at 1.88 Å and 1 Sc at 2.02 Å. At a charge of −1, it has 2 Al at 1.75 to 1.78 Å and 1 Sc at 2.01 Å, where N had 3 Al at 1.88 Å and 1 Sc at 2.02 Å (of which 1 Al is now 2.87 Å away), and lies 1.0 Å off the site.", "At a charge of −3 it can rearrange, but the best such structure that was found misses being stable by 0.50 eV where it comes nearest: it has 3 Al at 1.79 to 1.97 Å and 1 Sc at 2.12 Å, where N had 3 Al at 1.88 Å and 1 Sc at 2.02 Å (of which 1 Al is now 3.25 Å away), and lies 1.5 Å off the site.", "The defect's own relaxation in HSE06 gained 0.00 eV at +1, 0.01 eV at 0, 0.01 eV at −1, 0.01 eV at −2 and 0.01 eV at −3. With self-interaction taken out, the study in r²SCAN traps an electron 0.91 eV from the conduction-band bottom, at a charge of 0. Methods can differ by half an eV or more on such a carrier, even on one structure.", "At a charge of 0 the defect can capture a hole from the valence-band top, which frees 4.78 eV. The atoms then move, by 1.8 amu^½ Å in mass-weighted distance, and give 1.23 eV to phonons, so the emission peaks at 3.55 eV. Of that relaxation, 0.22 eV is the correction for the cell's size, mostly for the ions' polarisation beyond it. The motion and its forces are only those within the cell. By the forces that set off that motion, the phonons' mean energy is 71 meV, and so the Huang–Rhys factor is 17. That makes the band 0.70 eV wide at half its height in the cold, and 0.74 eV at 300 K. The two states' parabolas cross 2.6 eV up, which is the classical barrier to capture without light. Any error in HSE06's gap passes into these energies. Stiff modes rule the phonons' mean energy, so the Huang–Rhys factor is a lower bound. This hybrid's light, as it's calculated here, wasn't checked against measurement.", "No starting structure put a second electron into the first one's distortion, so a state with two may lie lower than any here, which would deepen its level or add one.", "The charge 0 is stable by only 0.11 eV, which is within this method's error, so it may not be stable at all. HSE06 often makes so wide a gap too narrow, by a few tenths of an eV or, in the widest, by over 2 eV, so levels may lie further from one edge or both than is given, and one just inside the true gap may be missed."], "on DD-RSH-CAM": ["Our DFT code then relaxed the perfect cell and six of the defect's structures in DD-RSH-CAM, on the same lattice. The perfect cell's atoms moved by up to 0.01 Å, which gained 0.01 eV, and the defect's structures were given the same moves beforehand. The valence-band top and the gap of 6.00 eV are DD-RSH-CAM's by our DFT code for the crystal's own cell, whose atoms were relaxed likewise, but on a k-mesh and with its symmetry kept. That hardly changed the gap. DD-RSH-CAM's share of exact exchange falls from 100% at short range to 22% at long range, which is the inverse of the crystal's electronic permittivity, and is half way between at 0.3 Å.", "At each structure's end our DFT code searched for a lower electronic state, with the net spin free. The atoms were held in that search, so it can miss a state that is lower only once they have moved. For the states that count it found none more than 0.03 eV lower.", "With r²SCAN, VASP also relaxed the states that are stable or nearly so in a larger supercell, of 128 atoms whose images lie 11.9 Å apart, and corrected them likewise. That changed their energies by +0.01 eV at +1, 0.00 eV at 0, +0.13 eV at −1 and +0.24 eV at −2. DD-RSH-CAM wasn't run in that cell, and its energies at those charges are given the same changes. Any other charge takes the change of the nearest one that was repeated without a trapped carrier. Where its own electron is spread and not trapped, that state takes the change of the one without it.", "As the Fermi level rises through the gap, the defect's charge goes from +1 to 0, then −1. (+1/0) lies 5.34 eV above the valence-band top and 0.66 eV below the conduction-band bottom. (0/−1) lies 5.50 eV above the valence-band top and 0.51 eV below the conduction-band bottom.", "Counting from the valence-band top, the study from r²SCAN's energies, in HSE06's gap of 5.3 eV, has (+1/0) at 4.43 eV. That puts (+1/0) 0.91 eV below HSE06's conduction-band bottom. That study's energy at a charge of 0 isn't plain r²SCAN's, whose self-interaction tends to spread a carrier. The trapped electron's energy is taken from its orbital, as calculated in the same structure without that carrier. Not all of that study's levels are settled.", "At a charge of +1, it has 3 Al at 1.92 to 1.95 Å and 1 Sc at 2.06 Å, where N had 3 Al at 1.88 Å and 1 Sc at 2.02 Å. At a charge of 0, with one unpaired electron and 46% of the atoms' spin on one Sc and one Al, it has 3 Al at 1.83 to 2.04 Å and 1 Sc at 2.09 Å, where N had 3 Al at 1.88 Å and 1 Sc at 2.02 Å. At a charge of −1, it has 2 Al at 1.74 to 1.77 Å and 1 Sc at 2.00 Å, where N had 3 Al at 1.88 Å and 1 Sc at 2.02 Å (of which 1 Al is now 2.89 Å away), and lies 1.0 Å off the site.", "At a charge of −3 it can rearrange, but the best such structure that was found misses being stable by 0.39 eV where it comes nearest: it has 3 Al at 1.78 to 1.96 Å and 1 Sc at 2.12 Å, where N had 3 Al at 1.88 Å and 1 Sc at 2.02 Å (of which 1 Al is now 3.26 Å away), and lies 1.5 Å off the site.", "The defect's own relaxation in DD-RSH-CAM gained 0.00 eV at +1, 0.01 eV at 0, 0.02 eV at −1, 0.02 eV at −2 and 0.02 eV at −3. With self-interaction taken out, the study in r²SCAN traps an electron 0.91 eV from the conduction-band bottom, at a charge of 0. Methods can differ by half an eV or more on such a carrier, even on one structure.", "At a charge of 0 the defect can capture a hole from the valence-band top, which frees 5.34 eV. The atoms then move, by 1.8 amu^½ Å in mass-weighted distance, and give 1.25 eV to phonons, so the emission peaks at 4.09 eV. Of that relaxation, 0.23 eV is the correction for the cell's size, mostly for the ions' polarisation beyond it. The motion and its forces are only those within the cell. By the forces that set off that motion, the phonons' mean energy is 72 meV, and so the Huang–Rhys factor is 17. That makes the band 0.71 eV wide at half its height in the cold, and 0.75 eV at 300 K. The two states' parabolas cross 3.3 eV up, which is the classical barrier to capture without light. Any error in DD-RSH-CAM's gap passes into these energies. Stiff modes rule the phonons' mean energy, so the Huang–Rhys factor is a lower bound. This hybrid's light, as it's calculated here, wasn't checked against measurement.", "No starting structure put a second electron into the first one's distortion, so a state with two may lie lower than any here, which would deepen its level or add one.", "The charge 0 is stable by only 0.08 eV, which is within this method's error, so it may not be stable at all."]}, "run_times": ["HSE06 single point, with a search for lower states, in our DFT code (64 atoms): 15 s on one H200.", "HSE06 relaxation, with a search for lower states, in our DFT code (64 atoms): 12 s on one H200.", "HSE06 band edges of the host in our DFT code, 2 runs (16 atoms): 32 to 34 s each on 16 vCPUs (AMD EPYC).", "HSE06 relaxation of the host's own cell in our DFT code (16 atoms): 73 s on 8 vCPUs (Intel Xeon).", "HSE06 relaxation, with a search for lower states, in our DFT code, 6 runs (64 atoms): 229 to 781 s each on 8 vCPUs (AMD EPYC, Intel Xeon).", "DD-RSH-CAM single point, with a search for lower states, in our DFT code (64 atoms): 23 s on one H200.", "DD-RSH-CAM relaxation, with a search for lower states, in our DFT code (64 atoms): 17 s on one H200.", "DD-RSH-CAM band edges of the host in our DFT code, 2 runs (16 atoms): 28 to 71 s each on 16 vCPUs (AMD EPYC).", "DD-RSH-CAM relaxation of the host's own cell in our DFT code (16 atoms): 127 s on 8 vCPUs (Intel Xeon).", "DD-RSH-CAM relaxation, with a search for lower states, in our DFT code, 6 runs (64 atoms): 380 to 632 s each on 8 vCPUs (AMD EPYC, Intel Xeon).", "HSE06 single point, with a search for lower states, in our DFT code (64 atoms): 70 s on 8 vCPUs (Intel Xeon).", "DD-RSH-CAM single point, with a search for lower states, in our DFT code (64 atoms): 112 s on 8 vCPUs (Intel Xeon).", "HSE06 single point of a reference in our DFT code, 2 runs (2 atoms): 6 to 10 s each on 8 vCPUs (AMD EPYC).", "r²SCAN single point, with a search for lower states, in our DFT code, 3 runs (64 atoms): 28 to 46 s each on 8 vCPUs (AMD EPYC, Intel Xeon).", "r²SCAN single point of a reference in our DFT code, 2 runs (2 atoms): 3 to 9 s each on 8 vCPUs (AMD EPYC)."]}